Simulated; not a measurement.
{"fragment": "H", "formula": "H", "covered_by": "F*, 21 in the cell, or 16.9 a nm²", "face": "tetragonal MoSi₂(112)", "about": "Part of a network of reactions for the thermal atomic layer deposition of MoSi2 on itself. The slab was cut from the crystal at rev-vdW-DF2's lattice (a = 3.215, c = 7.867 Å), and is 8.3 Å thick, with its lowest 57% of atoms held and Si outermost. In rev-vdW-DF2 it had the lowest surface energy of 19 endings of 9 low-index faces that aren't polar, each in its smallest cell, at chemical potentials midway between those of the film's equilibria with its two neighbouring solids. In rev-vdW-DF2's tests of this slab with Cl, CO and an adatom, a finer k-mesh than the energies' moved an energy of adsorption by up to 0.02 eV (1.8%), a wider cell (where the site was the same) by 0.03 eV (2.3%), and more held layers by 0.09 eV (7.4%), where the percentages are of those energies' mean size. Its outer atoms shift off their symmetric places, in patterns that lie within 0.02 eV a cell of one another. The film is taken to be this form of the crystal, though it may grow in another, or be amorphous.", "method": "Plane-wave PAW DFT in our DFT code. rev-vdW-DF2 made the structures and vibrations, from starts that learned potentials proposed, and r²SCAN+rVV10, optB88-vdW and RPBE are single points on those structures. optB88-vdW is close kin to rev-vdW-DF2, so their agreement shows little. RPBE has no dispersion, so it binds large fragments too weakly, to the slab and to each other. A star marks what is adsorbed. Energies are electronic, with no zero-point energy unless they say so. PET-MAD ran with D3 dispersion. The slab is Mo24Si60, with its lowest 48 atoms held, in a cell of 1.24 nm² by 25 Å, with a dipole correction. Its k-mesh is 2×2 shifted for structures and 3×3 for energies, which are extrapolated from a Gaussian smearing of 0.2 eV. Each energy had a search for lower electronic states. rev-vdW-DF2's also tested for a magnet, and the other methods have spin only where it found one. In a bond or a structure the slab's atoms are marked (s) and the layer's (l), and z is from the slab's highest atom under the layer alone. Atoms count as bonded within 1.22 times the sum of their covalent radii plus 0.1 Å, and hollows of different stacking aren't told apart. Wavenumbers are with the slab held still, so by the reduced mass the stretch of a bond to one of its atoms is too low, by up to about half where that atom is much the lighter. The layer is held still too, so the stretch of a heavy atom's bond to one of its light atoms can be several times too low. The layer's copies are spectators, and whatever the equation names is added to them. Every structure has that same count, which stay whole on the slab but are arranged anew, and its energy is taken against the layer alone, as its own search arranged it, which needn't be the lowest way. What is added can squeeze the spectators into the rest of a small cell, which can cost more than on a wide face at this coverage. Only a metal atom that is added, bare or in a complex, may bond to spectators, and not if one of its ligands is their like. Any other bond to one counts as another species, and so as another step. Whether such a layer would form, or last at a process's temperature, isn't tested here.", "the_layer_alone_in_rev-vdW-DF2": {"copies_by_their_bonds": {"F to 1 Si": 11, "F to 2 Si": 6, "F to 1 Mo and 1 Si": 4}, "it_rebuilds_the_face": "It moves atoms of the slab by up to about 1.4 Å."}, "known_errors": ["Against 9 binding energies of H, O and small molecules on Ru, Rh and Ir, derived from measurements, the mean absolute error was 0.33 eV (29% of the mean size) in rev-vdW-DF2, 0.49 (43%) in r²SCAN+rVV10, 0.33 (29%) in optB88-vdW and 0.29 (25%) in RPBE. In rev-vdW-DF2, all of them were too strong. RPBE's error is mostly that of NH₃ and two alkanes, which it binds too weakly or not at all. In rev-vdW-DF2, 7 differences between them of over 0.2 eV (0.61 on average) were 25% off, and 100% had the right sign. So rev-vdW-DF2 missed our pass mark (0.2 eV and 25%, with differences under 50% off and 85% right in sign). Trends between faces are barely tested. No measured case had a halogen, a precursor or a large ligand, or was on Mo or a compound.", "That check is of clean faces. Among spectators only two values were checked, water's binding among O on Ru and CO's barrier to burning among O on Rh (with 0.44 of a layer, against the measured 0.5), and the mean absolute error was 0.18 eV (20% of the mean size) in rev-vdW-DF2, 0.33 (37%) in r²SCAN+rVV10, 0.18 (21%) in optB88-vdW and 0.27 (30%) in RPBE. These are too few for a pass.", "A lower arrangement may exist. A fragment that is no step's reactant has seldom had such a start.", "Of 161 random states and tops on covered faces, a search twice as long from another seed found one lower by over 0.1 eV for 29 (18%), by 1.12 eV at most, and only a higher one for 25. It found one for 1 of the 2 that had none.", "In 14 random cases with no spin in the narrower cells, VASP's r²SCAN+rVV10 gave the saddles' heights over their two ends within 0.008 eV of this program's on average (1.0% of their mean size), and 0.04 eV at worst."], "search": "The learned potential PET-MAD relaxed 56 starts, and then 32 changes to the lowest. Some were set aside, as one of the slab's atoms left its site (25 starts). Another learned potential relaxed the lowest again. DFT relaxed 5 of the proposed structures.", "reaction": "0.5 H2(g) → H*", "its_energy_eV": {"covered": {"rev-vdW-DF2": -0.02, "r²SCAN+rVV10": -0.11, "optB88-vdW": 0.01, "RPBE": 0.05, "range": "0.16 eV, of values near zero (0.12 eV without RPBE)", "signs": "differ, but only by RPBE's"}, "clean": {"rev-vdW-DF2": -0.52, "r²SCAN+rVV10": -0.62, "optB88-vdW": -0.54, "RPBE": -0.47}}, "rise_from_the_clean_face_eV": {"rev-vdW-DF2": 0.5, "r²SCAN+rVV10": 0.51, "optB88-vdW": 0.54, "RPBE": 0.52, "range": "0.04 eV, 8% of their mean size (0.04 eV without RPBE)", "signs": "agree"}, "in_rev-vdW-DF2": {"bonded": "H to 1 Mo and 1 Si", "bonded_on_the_clean_face": "H to 1 Si", "bonds_to_the_slab_Å": {"H1–Mo(s)": [1.75], "H1–Si(s)": [1.78]}, "bader_charge_e": -0.41, "work_function_eV": {"the_layer_alone": 6.63, "with_it": 6.77}, "wavenumbers_cm-1": "567 880 1790", "to_the_nearest_spectators_Å": ["H1–F(l) 2.25", "H1–F(l) 2.36", "H1–F(l) 2.70"], "structure_Å": "H1 0.00 0.00 -0.28; Mo(s) 0.22 0.66 -1.89; Si(s) -1.30 -1.17 -0.61; F(l) -1.68 -0.89 0.93; F(l) 0.01 -2.36 -0.20; F(l) 2.36 0.42 0.97"}, "notes_on_the_results": {"doubts": ["H*, with the layer, moves an atom of the slab by about 1.49 Å, so it doesn't simply lie on the face as that was cut."]}, "run_times": ["a search for a fragment's layers with the learned potential PET-MAD (113 atoms): 2,383 s on 16 vCPUs (AMD EPYC).", "anneals by molecular dynamics, and relaxations with a learned potential, and not DFT (105 atoms): 128 s on one shared H100.", "relaxations with a learned potential, and not DFT, 2 runs (105 to 106 atoms): 2 s each on one shared H100.", "rev-vdW-DF2 relaxation of a slab in our DFT code, 10 runs (105 to 106 atoms): 60 to 178 s each on 16 vCPUs (AMD EPYC, Intel Xeon).", "rev-vdW-DF2 single point on a slab in our DFT code, with a search for lower electronic states, 4 runs (105 to 106 atoms): 41 to 827 s each on 16 vCPUs (AMD EPYC, Intel Xeon).", "a search for a fragment's poses with the learned potential PET-MAD (85 atoms): 53 s on 16 vCPUs (AMD EPYC).", "a search for a fragment's poses among spectators with the learned potential PET-MAD (106 atoms): 497 s on 16 vCPUs (Intel Xeon).", "r²SCAN+rVV10 single point on a slab in our DFT code, with a search for lower electronic states, 2 runs (105 to 106 atoms): 104 to 185 s each on 16 vCPUs (AMD EPYC, Intel Xeon).", "optB88-vdW single point on a slab in our DFT code, with a search for lower electronic states, 2 runs (105 to 106 atoms): 36 to 60 s each on 16 vCPUs (AMD EPYC).", "RPBE single point on a slab in our DFT code, with a search for lower electronic states, 2 runs (105 to 106 atoms): 29 to 30 s each on 16 vCPUs (AMD EPYC).", "rev-vdW-DF2 force constants of an adsorbate by finite differences in our DFT code (106 atoms): 121 s on 16 vCPUs (Intel Xeon)."]}